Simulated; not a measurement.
{"formula": "Sr3Pt2Sn4", "space_group": "C2/m", "property": "electric field gradients and quadrupole couplings", "method": {"name": "r²SCAN", "program": "dft", "known_error": "These runs use's own PAW data, which differ from the ground state's."}, "notes": ["The gradients are for atoms at rest. Vzz is the tensor's principal value of largest size. A coupling is the size of eQVzz/h, for the isotope's tabulated quadrupole moment Q (Stone, IAEA, INDC(NDS)-0833, 2021). A site's number counts its element's sites in the structure's order.", "Spin–orbit coupling is left out, which can move the gradients at and beside Pt and Sn. In our tests it moved some heavy elements' by next to nothing, and Bi's in Bi₂Se₃ by over half.", "We haven't compared a gradient at Pt with measurement, so the known error doesn't cover it."], "caution": "Some of these results are doubtful; see the notes after them.", "values": {"sites": {"Sr1": {"Vzz_1e21_V_per_m2": 4.13, "asymmetry": 0.91, "isotope": "87Sr", "quadrupole_coupling_size_MHz": 30.5, "highest_NQR_line_MHz": 4.72}, "Sr2": {"Vzz_1e21_V_per_m2": -2.55, "asymmetry": 0.66, "isotope": "87Sr", "quadrupole_coupling_size_MHz": 18.8, "highest_NQR_line_MHz": 3.02}, "Pt": {"Vzz_1e21_V_per_m2": 38.6, "asymmetry": 0.25, "Vzz_axis": "at 90° to its shortest bond (to Sn)"}, "Sn1": {"Vzz_1e21_V_per_m2": -18.6, "asymmetry": 0.68}, "Sn2": {"Vzz_1e21_V_per_m2": -16.2, "asymmetry": 0.29}}}, "structure": {"cell": {"a": 11.646, "b": 4.748, "c": 9.403, "beta": 110.86}, "sites": [["Sr", "2a", 0, 0, 0], ["Sr", "4i", 0.3209, 0, 0.3724], ["Pt", "4i", 0.4016, 0, 0.7294], ["Sn", "4i", 0.0216, 0, 0.3477], ["Sn", "4i", 0.2587, 0, 0.9001]], "relaxed_in": "r²SCAN", "starting_structure": "a calculated one from the Alexandria database"}, "ground_state": {"method": "r²SCAN", "program": "dft", "energy_above_hull_meV_per_atom": 39, "magnetic_order": "none"}, "notes_on_the_results": {"notes": ["By Löwdin's projections in the DFT code, Pt's d orbitals hold 9.15 electrons, and dxy + dx²−y² − (dxz + dyz)/2 − dz² is −0.11, with z along the axis of Vzz. These counts move charge from anions to cations, so they compare only between sites with like neighbours, and to about 0.03 electron. A positive imbalance makes Vzz more positive, but uneven p orbitals, which aren't counted, often outweigh it.", "The gradient at Pt is what is left of large parts that cancel.", "At Sr1, Sr2, Sn1 and Sn2, a coarser mesh of k-points may change the gradient by up to a quarter, or by 0.04 × 10²¹ V/m² where it is small.", "Where the asymmetry is near 1, Vzz's sign and axis say little.", "The remaining notes are on the crystal's structure and ground state.", "Another structure of this formula, one from Alexandria in space group C2/m too but with its atoms arranged differently, lies 14 meV per atom below the crystal."]}, "run_times": {"this_property": ["r²SCAN single point with electric field gradients (9 atoms, 1,728 k-points): 84 s on 16 vCPUs (Intel Xeon).", "r²SCAN single point with electric field gradients on a coarser k-mesh as a check (9 atoms, 810 k-points): 2.0 min on 4 vCPUs (Intel Xeon).", "r²SCAN single point (9 atoms, 450 k-points): 10 s on 16 vCPUs (AMD EPYC).", "Together these used 33 vCPU-minutes."]}}